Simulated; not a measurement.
{"formula": "C18H12N6O4Zn", "space_group": "C2", "property": "electronic permittivity and Born charges", "method": {"name": "HSE06 perturbation theory, with the ions held, on the structure from r²SCAN+rVV10", "program": "dft", "known_error": "In our tests of HSE06 on 19 crystals without moments, the electronic permittivity was typically 2% from the measured one, and at worst 35% too low, but no tested crystal was molecular or hydrogen-bonded."}, "notes": ["The indices and the reflectance, at normal incidence, hold well below the gap and above the vibrations, and the polarisability is by Clausius and Mossotti's relation. A single permittivity is a mean over directions, and the single index and the reflectance follow from the mean electronic permittivity. The principal indices are listed lowest first, and the birefringence is their spread.", "Tensors have x along a and y in the plane of a and b, and a Born tensor is that of the atom at its site's listed position, with a row for each direction of the field. An element's sites are numbered in the structure's order.", "The structure's stability wasn't tested in HSE06.", "The remaining notes are on the crystal's structure and ground state.", "The gap in r²SCAN+rVV10 is typically 20 to 30% too narrow, by our tests."], "structure": {"cell": {"a": 13.06, "b": 7.882, "c": 8.172, "beta": 94.35}, "sites": [["Zn", "2a", 0, -0.001, 0], ["C", "4c", 0.0907, 0.2446, 0.2424], ["C", "4c", 0.0887, 0.8967, 0.7168], ["C", "4c", 0.1166, 0.5906, 0.6458], ["C", "4c", 0.1183, 0.7614, 0.6012], ["C", "4c", 0.1314, 0.4655, 0.5309], ["C", "4c", 0.1404, 0.8066, 0.4428], ["C", "4c", 0.1469, 0.5144, 0.3709], ["C", "4c", 0.1545, 0.6835, 0.326], ["C", "4c", 0.1964, 0.3883, 0.1051], ["O", "4c", 0.0603, 0.8422, 0.8549], ["O", "4c", 0.0907, 0.0477, 0.6753], ["N", "4c", 0.1036, 0.1636, 0.1051], ["N", "4c", 0.148, 0.3874, 0.2479], ["N", "4c", 0.1714, 0.2539, 0.0174], ["H", "4c", 0.0385, 0.2057, 0.3318], ["H", "4c", 0.1013, 0.5569, 0.7701], ["H", "4c", 0.13, 0.3324, 0.5646], ["H", "4c", 0.1422, 0.9398, 0.4114], ["H", "4c", 0.1674, 0.7179, 0.2008], ["H", "4c", 0.2483, 0.4878, 0.0736]], "relaxed_in": "r²SCAN+rVV10", "starting_structure": "a measured one from the Crystallography Open Database"}, "values": {"electronic_permittivity": 2.79, "refractive_index": 1.67, "principal_refractive_indices": [1.474, 1.747, 1.773], "birefringence": 0.299, "reflectance_below_the_gap": 0.063, "electronic_polarisability_Å3_per_formula_unit": 37.4, "electronic_permittivity_tensor": [[2.27, 0, -0.28], [0, 3.14, 0], [-0.28, 0, 2.96]], "born_charges_e": [{"site": "Zn", "mean": 2.32, "tensor": [[1.96, 0, -0.26], [0, 2.29, 0], [-0.11, 0, 2.72]]}, {"site": "C1", "mean": 0.42, "tensor": [[0.1, 0.1, 0.16], [0.16, 0.82, 0.32], [0.2, 0.63, 0.33]]}, {"site": "C2", "mean": 1.86, "tensor": [[0.76, -0.01, -0.74], [-0.23, 2.43, 0.45], [-0.81, -0.02, 2.39]]}, {"site": "C3", "mean": -0.02, "tensor": [[-0.12, -0.04, -0.08], [0.08, -0.02, -0.03], [-0.04, 0.13, 0.09]]}, {"site": "C4", "mean": -0.33, "tensor": [[-0.06, 0.12, 0.15], [0.06, -0.47, -0.43], [0.13, -0.33, -0.47]]}, {"site": "C5", "mean": -0.2, "tensor": [[-0.17, -0.03, 0.07], [-0.03, -0.09, -0.1], [0.04, -0.09, -0.34]]}, {"site": "C6", "mean": 0.0, "tensor": [[-0.14, 0.08, 0], [-0.04, 0.15, 0.18], [-0.02, -0.09, -0.01]]}, {"site": "C7", "mean": 0.54, "tensor": [[0.04, -0.04, -0.05], [0.06, 0.82, 0.56], [0.04, 0.51, 0.76]]}, {"site": "C8", "mean": -0.17, "tensor": [[-0.11, -0.05, -0.04], [-0.03, -0.38, -0.17], [-0.06, -0.15, -0.01]]}, {"site": "C9", "mean": 0.41, "tensor": [[0.22, -0.07, -0.16], [-0.14, 0.15, 0.54], [-0.25, 0.12, 0.86]]}, {"site": "O1", "mean": -1.54, "tensor": [[-1.04, 0.06, 0.66], [0.15, -1.18, -0.25], [0.74, -0.14, -2.4]]}, {"site": "O2", "mean": -1.36, "tensor": [[-0.86, 0.05, 0.15], [0.24, -2.17, -0.06], [0.22, 0.15, -1.04]]}, {"site": "N1", "mean": -0.75, "tensor": [[-0.5, -0.07, -0.02], [-0.03, -0.91, -0.38], [-0.09, -0.53, -0.84]]}, {"site": "N2", "mean": -0.59, "tensor": [[-0.19, -0.14, 0.1], [-0.2, -0.8, -0.52], [-0.02, -0.59, -0.78]]}, {"site": "N3", "mean": -0.54, "tensor": [[-0.31, 0.06, -0.09], [-0.02, -0.64, -0.41], [-0.03, -0.15, -0.66]]}, {"site": "H1", "mean": 0.32, "tensor": [[0.38, 0.14, -0.04], [0.21, 0.42, -0.1], [-0.02, -0.07, 0.16]]}, {"site": "H2", "mean": 0.12, "tensor": [[0.15, -0.01, 0.04], [-0.01, 0.14, 0.04], [0.06, 0.02, 0.06]]}, {"site": "H3", "mean": 0.17, "tensor": [[0.22, 0.01, 0.01], [-0.01, 0.14, -0.05], [-0.02, -0.06, 0.13]]}, {"site": "H4", "mean": 0.11, "tensor": [[0.18, -0.02, 0.02], [0.03, 0.03, 0.02], [0.04, 0.02, 0.13]]}, {"site": "H5", "mean": 0.14, "tensor": [[0.22, 0, 0.01], [-0.02, 0.13, -0.03], [-0.03, 0, 0.06]]}, {"site": "H6", "mean": 0.26, "tensor": [[0.26, 0.08, -0.02], [0.05, 0.28, -0.12], [-0.02, -0.16, 0.23]]}]}, "ground_state": {"method": "r²SCAN+rVV10", "program": "dft", "energy_above_hull_meV_per_atom": 240, "magnetic_order": "none"}, "notes_on_the_results": {"notes": ["Light that passes straight through the layers has indices of 1.724 and 1.773, which differ by 0.049.", "The remaining notes are on the crystal's structure and ground state.", "Its volume ends 5% smaller than in the measured structure from which it began. The calculation leaves out thermal and zero-point expansion."]}, "run_times": {"this_property": ["HSE06 single point (41 atoms, 9 k-points): 55 s on 16 vCPUs (Intel Xeon).", "HSE06 DFPT permittivity and Born charges with their ground state (41 atoms, 9 k-points, further k-points of its own for the field's response): 1.8 min on 16 vCPUs (Intel Xeon).", "Together these used 43 vCPU-minutes."]}}